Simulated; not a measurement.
{"formula": "Rb3Y2BiSe6", "space_group": "C2/m", "property": "Bader charges", "method": {"name": "r²SCAN+rVV10, with Bader's analysis of the density", "program": "our DFT code", "known_error": "In our tests on over 100 crystals, our DFT code's and VASP's mean charges of an element differed by 0.01 e in the median, and by about 0.3 e at most, in perchlorates, where our DFT code's match a calculation with all the electrons."}, "notes": ["A Bader charge is not an oxidation state: in a salt it's usually smaller, and in an alloy it also counts how the atoms share the space.", "Our own script averages the atoms' charges, and gives any maximum of the density on a bond between two like atoms of a non-metal or metalloid to those atoms.", "The values leave out spin–orbit coupling.", "The remaining notes are on the crystal's structure and ground state.", "Without spin–orbit coupling, the gap in r²SCAN+rVV10 of a compound of Pb, Bi or Po can be far wider than the real one, as it is in PbTe and Bi₂Te₃.", "With spin–orbit coupling a gap in r²SCAN+rVV10 is usually too narrow, so it needn't be nearer the real one than the gap without."], "values": {"mean_charges_e": {"Rb": 0.79, "Y": 1.98, "Bi": 1.21, "Se": -1.25}, "mean_basin_volumes_Å3": {"Rb": 28.2, "Y": 15.5, "Bi": 23.8, "Se": 38.1}}, "structure": {"cell": {"a": 7.34, "b": 12.709, "c": 8.258, "beta": 107.22}, "sites": [["Rb", "2a", 0, 0, 0], ["Rb", "4g", 0, 0.3359, 0], ["Y", "4h", 0, 0.1669, 0.5], ["Bi", "2d", 0, 0.5, 0.5], ["Se", "4i", 0.2259, 0, 0.6991], ["Se", "8j", 0.2369, 0.3298, 0.7001]], "relaxed_in": "r²SCAN+rVV10", "starting_structure": "a calculated one from the Alexandria database"}, "ground_state": {"method": "r²SCAN+rVV10", "program": "our DFT code", "energy_above_hull_meV_per_atom": 0, "magnetic_order": "none"}, "run_times": {"this_property": ["Our DFT code, r²SCAN+rVV10 single point with Bader charges (12 atoms, 5×5×5 k-mesh): 7 s on 16 vCPUs (AMD EPYC)."]}}